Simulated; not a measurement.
{"material": "amorphous SiO₂/largely crystalline HfO₂ with an oxide layer of 50% C and 50% Gd", "family": "dipole layers between amorphous silica and largely crystalline hafnia", "design": {"dopant": "Gd", "codopant": "C", "share": 50}, "added_cations_1e14_per_cm2": {"C": 3.63, "Gd": 3.63}, "method": "Learned potentials made this structure. NEP89 quenched the two films, and PET-MAD relaxed them, and then, with every mass set to 25 u, melted the middle of the stack at 5000 K, held it at 3200 K for 4.5 ps, cooled it to 1400 K in 9 ps and then to 100 K, and relaxed it. r²SCAN in VASP at 420 eV (PAW, Γ point, dipole correction) then relaxed it for up to 12 steps, towards 0.12 eV/Å. Atoms tagged 0 stayed where the potentials put them, and those tagged 2 moved as one body. A threshold shift is the vacuum step of a blank, which is the same stack with a layer of HfO₂, less this stack's. The learned potential is poor for open 4f shells, so it melted Y in place of Gd, and only the DFT relaxation tells the two apart. There Gd is trivalent, with its 4f electrons held in the core, so their levels are left out of the gap. In trials with C alone, no chain of bonds joined the silica to the hafnia in 12 of 16 cells. The shift of such a cell is that of two separate faces with the oxide between them, and not of a bonded gate stack. About half of the carbon was free CO₂. Our DFT code has no PAW file of Eu, Gd or Yb with 4f in the core, so VASP calculated these cells. The undoped ones are our DFT code's.", "check_against_measurements": "This method missed its check: for six elements, differences between mean shifts were 0.32 V off, where 0.25 was allowed and predicting no change gives 0.44. That supports a large change's direction, and not its size. The other quantities are unchecked. No measured shift was compared for C. Measured with Gd alone, in other stacks: about −0.35 V from a cap of unknown dose, though +0.11 V without the gate's silicon overlayer (Caraveo-Frescas et al., Applied Physics Letters, 2012).", "limits": "There is no silicon channel, gate metal or fixed charge, and the layer was put at the interface by hand. The potentials have no explicit long-range electrostatics. PET-MAD's energies favour large dipoles more than r²SCAN's do, so it probably exaggerates differences between layers. The slab's free faces can set its gap. The melt's height is fixed by an assumed volume for each oxide, which the added thickness mostly repeats.", "note": "This is one small glass. Its step scatters from glass to glass by 0.6 to 1.2 V, depending on the layer, so only the mean of many is a prediction. A state's shares are of its weight inside VASP's PAW spheres, and another division would give other shares.", "zero_of_the_shifts": "The blank only adds HfO₂ to HfO₂, which should shift nothing, yet its vacuum step lies 0.26 ± 0.05 V from that of the stack with no layer, for an unknown cause. So the zero of these shifts is unsure by about that much, and those from the blank were mostly more negative than the measured ones.", "threshold_shift_of_all_cells_V": {"mean": -0.53, "standard_error": 0.09, "cells": 125, "mean_from_the_stack_with_no_layer": -0.276}, "r2SCAN": {"vacuum_step_hafnia_less_silica_eV": -0.561, "slab_gap_eV": 3.995, "highest_filled_state_shares": {"O": 0.92, "Si": 0.0, "Hf": 0.08, "C": 0.0, "Gd": 0.0}, "lowest_empty_state_shares": {"O": 0.34, "Si": 0.16, "Hf": 0.31, "C": 0.01, "Gd": 0.18}, "threshold_shift_V": -1.065, "largest_force_left_eV_per_angstrom": 0.544, "dopants": {"C": {"effective_coordination_number": 2.49, "oxygen_bond_angstrom": 1.225, "share_of_its_oxygens_on_Si": 0.0, "share_of_its_oxygens_on_Hf": 0.3}, "Gd": {"effective_coordination_number": 5.3, "oxygen_bond_angstrom": 2.276, "share_of_its_oxygens_on_Si": 0.33, "share_of_its_oxygens_on_Hf": 0.44}}, "Si_O_Si_bridges": 44, "oxygens_on_one_Si": 8, "O_O_bonds": 0}, "structure_from_the_learned_potentials": {"cell_angstrom": [10.5, 10.5, 30.0], "elements": "O Si O O O O O O O O O O O Si Si Si O O Si Si O O O O Si Si O Si Si O Si O Si O O O O Si O Si Si O O O Si O O O O O Si O O O O O O O Si O Si O Si O O Si Si Si Si O O O O Hf O O O Hf O O O Hf O O Hf O O Hf Hf O O Hf O O O O Hf O O O O Hf Hf O Hf O Hf Hf O Hf O O O Hf O O Hf O O Hf O O O Hf Hf O Hf O O O O Hf Hf O O Hf O O O O O Hf O O O O O O C O Gd Gd O C O O Gd O C O O O Gd O C O", "tags": "1001100011101111001100100000111001101100011111010110100111100001110011001211212221112211222111111221212222212112122211212211211122122112211122211111111111111111111111", "positions_angstrom": [[8.08, 6.879, 13.655], [8.002, 7.991, 6.146], [7.133, 3.147, 7.517], [7.576, 6.911, 9.719], [2.646, 6.911, 10.855], [8.863, 3.274, 5.609], [6.727, 7.056, 5.759], [1.797, 2.548, 8.596], [0.303, 6.909, 12.618], [2.135, 0.684, 12.319], [4.141, 4.068, 13.246], [3.029, 1.208, 6.682], [0.998, 8.925, 11.403], [5.925, 10.369, 13.292], [0.938, 1.795, 12.312], [4.103, 5.621, 13.831], [7.755, 9.486, 5.484], [6.931, 1.698, 5.26], [2.742, 4.229, 12.406], [6.566, 7.374, 13.981], [6.109, 5.636, 7.892], [7.339, 0.576, 7.62], [0.366, 2.148, 10.786], [2.779, 5.827, 8.498], [5.842, 5.8, 6.305], [6.678, 1.872, 8.387], [9.803, 2.257, 8.065], [6.895, 0.259, 6.062], [3.698, 8.875, 9.478], [1.582, 3.23, 12.837], [1.744, 7.484, 12.147], [10.271, 7.116, 8.277], [10.006, 3.238, 6.746], [4.317, 10.303, 13.524], [6.012, 0.533, 11.818], [5.298, 10.439, 6.064], [4.989, 5.527, 10.178], [7.431, 1.196, 11.357], [10.113, 4.796, 7.192], [2.876, 5.554, 6.898], [8.895, 7.682, 8.935], [7.185, 1.868, 9.891], [7.79, 2.385, 12.383], [3.726, 9.594, 10.93], [3.16, 9.91, 12.444], [2.666, 8.466, 13.078], [8.03, 8.326, 7.731], [2.807, 4.338, 10.8], [1.516, 6.285, 6.313], [6.553, 8.82, 13.2], [0.763, 9.222, 9.828], [4.183, 9.732, 8.23], [8.505, 0.001, 11.5], [0.881, 2.665, 6.097], [4.234, 6.1, 6.174], [9.656, 8.644, 9.962], [5.387, 6.44, 13.298], [2.089, 8.645, 9.078], [3.343, 5.676, 10.03], [3.01, 3.944, 6.704], [10.464, 6.344, 6.853], [6.355, 4.455, 5.49], [4.367, 0.51, 7.267], [10.309, 1.442, 13.376], [0.549, 0.182, 9.186], [5.972, 6.512, 9.279], [2.219, 2.569, 7.016], [7.271, 3.165, 5.904], [0.455, 1.805, 9.187], [4.938, 7.78, 9.335], [9.401, 7.14, 5.847], [5.075, 1.674, 8.17], [7.639, 7.575, 21.138], [9.203, 10.079, 24.312], [4.457, 2.258, 21.061], [0.18, 2.417, 21.063], [5.702, 8.615, 22.919], [9.189, 3.726, 20.441], [2.203, 0.838, 22.732], [2.204, 3.364, 22.92], [7.453, 0.872, 24.688], [7.531, 6.424, 19.603], [6.403, 4.66, 16.969], [5.876, 7.091, 18.728], [7.452, 7.497, 23.208], [3.951, 6.123, 24.68], [3.38, 7.801, 20.615], [0.153, 1.041, 19.572], [2.203, 10.08, 24.313], [3.954, 8.931, 24.74], [9.201, 0.833, 22.729], [4.712, 8.721, 19.195], [9.196, 10.297, 18.957], [2.583, 5.804, 13.059], [0.2, 10.198, 21.099], [5.869, 3.445, 18.771], [5.969, 0.734, 20.648], [3.953, 0.873, 24.683], [2.203, 8.614, 22.921], [7.467, 10.056, 21.045], [5.704, 6.09, 22.727], [2.123, 6.097, 20.49], [3.953, 2.248, 23.213], [9.203, 3.358, 22.924], [5.703, 4.832, 24.309], [7.45, 3.683, 24.738], [3.951, 7.499, 23.21], [8.526, 1.856, 14.165], [7.452, 8.931, 24.735], [4.86, 6.686, 16.815], [4.197, 10.096, 20.661], [0.454, 3.68, 24.738], [0.285, 5.066, 20.1], [5.704, 10.082, 24.312], [9.204, 8.61, 22.92], [0.45, 6.121, 24.688], [9.086, 9.03, 20.63], [3.82, 5.029, 20.655], [9.206, 6.082, 22.728], [2.156, 9.573, 20.929], [2.197, 6.087, 22.73], [3.953, 3.682, 24.738], [1.83, 6.516, 18.579], [10.445, 6.134, 18.282], [0.452, 7.493, 23.214], [0.769, 7.744, 21.068], [5.427, 3.959, 20.832], [8.741, 4.265, 9.924], [0.453, 8.93, 24.74], [7.452, 6.124, 24.68], [3.945, 8.296, 17.47], [2.202, 4.831, 24.312], [7.452, 2.246, 23.214], [6.812, 0.618, 14.403], [8.46, 1.583, 16.268], [0.453, 2.245, 23.212], [5.703, 3.365, 22.918], [9.47, 2.588, 18.808], [7.272, 2.345, 21.023], [8.68, 5.003, 18.732], [5.705, 0.839, 22.731], [9.203, 4.83, 24.312], [0.451, 0.87, 24.684], [9.162, 7.555, 19.049], [10.184, 5.17, 16.565], [9.359, 4.67, 12.113], [2.06, 10.442, 16.045], [8.796, 8.78, 16.41], [5.54, 4.29, 17.859], [4.415, 4.871, 17.863], [8.583, 3.644, 16.948], [7.738, 10.404, 17.286], [10.346, 7.612, 15.378], [3.095, 0.36, 16.35], [9.49, 9.439, 14.405], [6.204, 7.452, 15.562], [9.156, 8.681, 12.378], [8.727, 3.755, 14.73], [9.558, 8.611, 15.396], [3.81, 5.868, 15.363], [4.125, 0.796, 16.663], [6.025, 10.222, 18.758], [9.839, 5.674, 14.341], [1.889, 0.139, 19.257], [9.03, 4.438, 11.024], [7.318, 4.846, 20.805]]}, "structure_after_r2SCAN": {"cell_angstrom": [10.5, 10.5, 30.0], "elements": "O Si O O O O O O O O O O O Si Si Si O O Si Si O O O O Si Si O Si Si O Si O Si O O O O Si O Si Si O O O Si O O O O O Si O O O O O O O Si O Si O Si O O Si Si Si Si O O O O Hf O O O Hf O O O Hf O O Hf O O Hf Hf O O Hf O O O O Hf O O O O Hf Hf O Hf O Hf Hf O Hf O O O Hf O O Hf O O Hf O O O Hf Hf O Hf O O O O Hf Hf O O Hf O O O O O Hf O O O O O O C O Gd Gd O C O O Gd O C O O O Gd O C O", "tags": "1001100011101111001100100000111001101100011111010110100111100001110011001211212221112211222111111221212222212112122211212211211122122112211122211111111111111111111111", "positions_angstrom": [[8.157, 6.974, 13.648], [8.002, 7.991, 6.146], [7.133, 3.147, 7.517], [7.582, 6.914, 9.711], [2.684, 6.955, 10.828], [8.863, 3.274, 5.609], [6.727, 7.056, 5.759], [1.797, 2.548, 8.596], [0.381, 7.009, 12.678], [2.174, 0.704, 12.346], [4.238, 4.175, 13.236], [3.029, 1.208, 6.682], [1.051, 8.964, 11.388], [6.026, 10.452, 13.184], [0.997, 1.836, 12.337], [4.188, 5.742, 13.787], [7.755, 9.486, 5.484], [6.931, 1.698, 5.26], [2.821, 4.277, 12.42], [6.634, 7.493, 13.881], [6.109, 5.636, 7.892], [7.339, 0.576, 7.62], [0.434, 2.169, 10.8], [2.779, 5.827, 8.498], [5.842, 5.8, 6.305], [6.678, 1.872, 8.387], [9.803, 2.257, 8.065], [6.895, 0.259, 6.062], [3.705, 8.871, 9.474], [1.707, 3.235, 12.876], [1.815, 7.53, 12.144], [10.271, 7.116, 8.277], [10.006, 3.238, 6.746], [4.427, 10.355, 13.455], [6.097, 0.642, 11.724], [5.298, 10.439, 6.064], [5.004, 5.53, 10.178], [7.529, 1.317, 11.317], [10.113, 4.796, 7.192], [2.876, 5.554, 6.898], [8.895, 7.682, 8.935], [7.252, 1.951, 9.851], [7.872, 2.543, 12.305], [3.759, 9.635, 10.903], [3.23, 9.956, 12.427], [2.751, 8.512, 13.059], [8.03, 8.326, 7.731], [2.824, 4.367, 10.811], [1.516, 6.285, 6.313], [6.681, 8.916, 13.041], [0.775, 9.233, 9.816], [4.183, 9.732, 8.23], [8.624, 0.144, 11.458], [0.881, 2.665, 6.097], [4.234, 6.1, 6.174], [9.673, 8.648, 9.958], [5.456, 6.555, 13.197], [2.094, 8.653, 9.055], [3.363, 5.692, 10.024], [3.01, 3.944, 6.704], [10.464, 6.344, 6.853], [6.355, 4.455, 5.49], [4.367, 0.51, 7.267], [10.338, 1.514, 13.387], [0.551, 0.195, 9.183], [5.987, 6.511, 9.282], [2.219, 2.569, 7.016], [7.271, 3.165, 5.904], [0.458, 1.815, 9.198], [4.951, 7.782, 9.333], [9.401, 7.14, 5.847], [5.075, 1.674, 8.17], [7.868, 7.978, 20.989], [9.417, 10.444, 24.156], [4.664, 2.653, 20.9], [0.396, 2.833, 20.927], [5.917, 8.98, 22.762], [9.378, 4.109, 20.307], [2.417, 1.203, 22.576], [2.418, 3.729, 22.764], [7.668, 1.238, 24.531], [7.713, 6.837, 19.448], [6.473, 5.107, 16.806], [6.052, 7.566, 18.563], [7.666, 7.862, 23.052], [4.166, 6.488, 24.523], [3.463, 8.201, 20.311], [0.444, 1.431, 19.481], [2.418, 10.446, 24.157], [4.168, 9.296, 24.583], [9.415, 1.198, 22.572], [4.819, 9.143, 18.996], [9.697, 10.544, 18.778], [2.65, 5.877, 13.023], [0.466, 10.6, 20.985], [6.134, 3.843, 18.629], [6.146, 1.107, 20.506], [4.168, 1.238, 24.527], [2.418, 8.979, 22.765], [7.765, 10.471, 20.562], [5.918, 6.455, 22.57], [2.254, 6.469, 20.292], [4.167, 2.613, 23.056], [9.417, 3.724, 22.767], [5.918, 5.197, 24.152], [7.664, 4.048, 24.582], [4.166, 7.864, 23.054], [8.557, 2.044, 14.124], [7.666, 9.296, 24.579], [4.896, 7.01, 16.721], [4.445, 10.41, 20.644], [0.669, 4.045, 24.582], [0.442, 5.436, 19.92], [5.918, 10.447, 24.156], [9.419, 8.975, 22.764], [0.665, 6.486, 24.532], [9.417, 9.331, 20.466], [3.998, 5.446, 20.548], [9.421, 6.448, 22.571], [2.402, 9.98, 20.831], [2.412, 6.452, 22.573], [4.168, 4.047, 24.582], [1.975, 6.775, 18.354], [10.595, 6.417, 17.981], [0.667, 7.858, 23.057], [0.919, 8.112, 20.933], [5.615, 4.37, 20.717], [8.769, 4.335, 10.018], [0.668, 9.295, 24.583], [7.667, 6.489, 24.523], [4.044, 8.671, 17.291], [2.417, 5.196, 24.155], [7.666, 2.611, 23.057], [6.942, 0.726, 14.248], [8.48, 1.794, 16.175], [0.668, 2.61, 23.056], [5.917, 3.73, 22.761], [9.574, 2.868, 18.746], [7.447, 2.735, 20.907], [8.827, 5.385, 18.565], [5.92, 1.204, 22.575], [9.418, 5.195, 24.156], [0.665, 1.236, 24.527], [9.373, 7.88, 18.905], [10.442, 5.063, 16.484], [9.766, 4.62, 12.105], [1.891, 11.131, 16.02], [8.626, 8.924, 16.402], [5.69, 4.685, 17.756], [4.544, 5.229, 17.86], [8.581, 3.873, 16.927], [7.99, 10.69, 17.49], [10.306, 7.572, 15.95], [2.975, 0.963, 16.299], [9.753, 9.226, 14.529], [6.194, 7.691, 15.413], [9.236, 8.808, 12.432], [8.717, 3.944, 14.651], [9.57, 8.603, 15.626], [3.91, 6.037, 15.306], [4.049, 1.325, 16.57], [6.012, 10.711, 18.576], [9.952, 5.751, 14.364], [2.207, 0.586, 19.179], [9.233, 4.437, 11.078], [7.497, 5.253, 20.642]]}, "run_times": ["melt and quench of 2 cells with the learned potential PET-MAD, 64 runs (166 atoms): 3,452 to 7,091 s each on 4 vCPUs (AMD EPYC).", "r²SCAN relaxation in VASP, 126 runs (166 atoms): 1,033 to 8,499 s each on 16 vCPUs (AMD EPYC, Intel Xeon).", "HSE06 single point in VASP, 4 runs (166 atoms): 1,476 to 3,916 s each on 16 vCPUs (AMD EPYC)."]}